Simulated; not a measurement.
{"formula": "Sr2IrNbO6", "space_group": "C2/m", "property": "quasiparticle band gap", "method": {"name": "G₀W₀ from r²SCAN, without phonons or spin–orbit coupling, but for the values that name the coupling", "program": "dft", "known_error": "In our tests on nine compounds of Fe, Co, Ni, Ru or Pt without moments, whose gaps are under 3 eV, G₀W₀ from r²SCAN missed the measured gap by 0.25 eV on average, and was usually too wide."}, "notes": ["For the gap with spin–orbit coupling, each band edge is moved as the coupling moves it in r²SCAN.", "Excitons absorb light below this gap: by some tens of meV in a covalent semiconductor, by up to several tenths of an eV in an oxide, and by 1 to 4 eV where molecular ions or separate groups, such as NO₂⁻ or VO₄³⁻, hold them.", "The DFT code gives the quasiparticle levels, and our own scripts extrapolate them in plane waves and k-points and interpolate them onto a denser mesh of k-points.", "Coordinates of k are in the reciprocal axes of the conventional cell."], "structure": {"cell": {"a": 9.752, "b": 5.603, "c": 5.676, "beta": 125.58}, "sites": [["Sr", "4i", 0.2512, 0, 0.7482], ["Ir", "2a", 0, 0, 0], ["Nb", "2d", 0, 0.5, 0.5], ["O", "4i", 0.2538, 0, 0.1992], ["O", "8j", 0.0286, 0.2524, 0.2833]], "relaxed_in": "r²SCAN", "starting_structure": "a calculated one, made by putting other elements into a structure from the Materials Project or the Crystallography Open Database and relaxing it with the learned potential PET-OMat"}, "values": {"band_gap_eV": 2.69, "gap_type": "indirect, but nearly direct", "valence_top_at": "zone-boundary point k = (0.5, 0.5, −0.5)", "conduction_bottom_at": "Γ", "least_direct_gap_eV": 2.71, "least_direct_gap_at": "zone-boundary point k = (0.5, 0.5, −0.5)", "numerical_error_eV": 0.06, "quasiparticle_weight_at_valence_top": 0.74, "quasiparticle_weight_at_conduction_bottom": 0.76, "gap_between_the_same_states_in_r²SCAN_eV": 1.59, "gap_between_the_same_states_with_bare_exchange_eV": 11.3, "band_gap_with_spin_orbit_eV": 2.55, "least_direct_gap_with_spin_orbit_eV": 2.61}, "ground_state": {"method": "r²SCAN", "program": "dft", "energy_above_hull_meV_per_atom": 4, "band_gap_eV": 1.59, "band_gap_with_spin_orbit_eV": 1.45, "magnetic_order": "none"}, "notes_on_the_results": {"notes": ["Other k-points, in another valley or along a flat band, lie so near an edge in energy that whether the gap is direct is too close to tell. Taken at face value, the valence band is about as high at the zone-boundary point k = (1, 0, 0) as at the zone-boundary point k = (0.5, 0.5, −0.5), and the conduction band is 0.02 eV higher at the zone-boundary point k = (0.5, 0.5, −0.5) than at Γ.", "On 48 k-points, with the screening and the empty bands cut off at 100 eV, G₀W₀'s gap is an unconverged 2.54 eV. Extrapolating the mesh, from 16 and 48 points, changes that by +0.03 eV. Extrapolating the basis, by runs with harder PAW files and cutoffs of up to 260 eV on a coarser mesh, and by a remainder that is fitted to higher cutoffs in small cells, changes it by +0.13 eV. The numerical error is about ±0.06 eV, mostly from the basis."]}, "run_times": {"this_property": ["G₀W₀@r²SCAN quasiparticle energies with their ground state, 6 runs (10 atoms): from 8 s (4 k-points, 329 bands, 100 eV screening cutoff) to 41 s (4 k-points, 1,251 bands, 260 eV screening cutoff) on 4 vCPUs (Intel Xeon), summing to 2.0 min.", "r²SCAN single point with band energies (10 atoms, 4×4×4 k-mesh, bands at 12 k-points): 8 s on 4 vCPUs (Intel Xeon).", "r²SCAN+SOC single point with band energies (10 atoms, 4×4×4 k-mesh, with a search for the band edges over many further k-points): 14 s on 16 vCPUs (Intel Xeon).", "Together these used 12 vCPU-minutes."]}}